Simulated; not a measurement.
{"formula": "Zr3Ir2PtAl3", "space_group": "P-62m", "property": "orbital make-up of the electronic states", "method": {"name": "r²SCAN, with Löwdin's projections of the states", "program": "our DFT code", "known_error": "In our tests on 61 crystals, our DFT code and VASP agreed within 0.05 eV on a centre and 1 point on a share nine times in ten, but another choice of orbitals often changes a share by 10 to 60% of itself, and typically moves a centre by 0.1 eV, or by 0.3 for an early metal's d and 0.7 for a metal's p."}, "notes": ["Our DFT code projects the states on free atoms' orbitals, made orthogonal by Löwdin's method, and our own script averages over energy, so counts and shares are approximate.", "A shell's centre is the mean energy of the middle 80% of its filled states, over all its element's atoms, and its marks are the means around their 10% and 90% points. Its count includes its share of the bonds, so a formally empty shell has one too.", "Energies are from the Fermi level, and states are counted down to −12 eV, or −17 for Zr 4d and Al 3p. A shell may have gaps between its marks, so its centre is a mean and needn't be a level. Weight in a distant band can pull a mark far out, and the centre too.", "Densities of states are of both spins, and are converged to about 5%, except beside narrow peaks and in dips. Those at the Fermi level are averaged over about 0.1 eV, so beside a steep edge they take in its tail.", "The rest of the states lies in shells that aren't named, such as most elements' outer s, or in no orbital, as between the atoms. Most metals' empty p shells aren't projected on, so their neighbours' counts and shares take in part of that weight.", "These states are calculated without spin–orbit coupling, which would split Ir 5d and Pt 5d."], "values": {"filled_shells": {"Zr 4d": {"electrons_per_atom": 3.0, "centre_eV": -2.76, "lower_mark_eV": -5.5, "upper_mark_eV": -0.5}, "Ir 5d": {"electrons_per_atom": 8.0, "centre_eV": -3.23, "lower_mark_eV": -4.5, "upper_mark_eV": -1.6}, "Pt 5d": {"electrons_per_atom": 9.0, "centre_eV": -4.4, "lower_mark_eV": -5.9, "upper_mark_eV": -2.7}, "Al 3p": {"electrons_per_atom": 2.3, "centre_eV": -3.29, "lower_mark_eV": -6.6, "upper_mark_eV": -0.5}}, "states_at_the_fermi_level_per_eV_per_atom": 0.41, "mean_states_per_eV_per_atom_in_ranges_from_the_fermi_level": {"−1.5 to 0 eV": 0.57, "−0.3 to 0 eV": 0.44, "0 to 0.3 eV": 0.42, "0 to 1.5 eV": 0.57}, "shares_at_the_fermi_level_percent": {"Zr 4d": 40, "Al 3p": 25, "Ir 5d": 20, "Pt 5d": 4, "the rest": 12}, "states_at_the_fermi_level_per_eV_per_atom_of_its_element": {"Zr 4d": 0.49, "Ir 5d": 0.37, "Pt 5d": 0.14, "Al 3p": 0.31}}, "structure": {"cell": {"a": 7.128, "c": 3.571}, "sites": [["Zr", "3f", 0.4074, 0, 0], ["Ir", "2d", "1/3", "2/3", 0.5], ["Pt", "1a", 0, 0, 0], ["Al", "3g", 0.7416, 0, 0.5]], "relaxed_in": "r²SCAN", "starting_structure": "a calculated one from the Open Quantum Materials Database"}, "ground_state": {"method": "r²SCAN", "program": "our DFT code", "energy_above_hull_meV_per_atom": 9, "magnetic_order": "none"}, "notes_on_the_results": {"notes": ["Within 1.5 eV of the Fermi level the density of states, per eV and atom and averaged over about 0.1 eV, is highest (1.35) at +1.40 eV. Within 1.5 eV of the Fermi level it is lowest (0.23) at +0.55 eV."]}, "run_times": {"this_property": ["Our DFT code, r²SCAN single point with density of states (9 atoms, 360 k-points, 2,178-point k-mesh for the density of states): 23 s on 16 vCPUs (AMD EPYC)."]}}